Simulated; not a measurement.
{"formula": "SrYAgSn", "space_group": "F-43m", "property": "band gap", "method": {"name": "HSE06, without phonons or spin–orbit coupling", "program": "dft", "known_error": "In our tests HSE06 closed several narrow gaps, of up to 0.3 eV, and an optical one of 0.75 eV. A zero can also be false where the real crystal has a lower symmetry."}, "structure": {"cell": {"a": 7.639}, "sites": [["Sr", "4a", 0, 0, 0], ["Y", "4b", 0.5, 0.5, 0.5], ["Ag", "4c", 0.25, 0.25, 0.25], ["Sn", "4d", 0.75, 0.75, 0.75]], "relaxed_in": "r²SCAN", "starting_structure": "a calculated one from the Alexandria database"}, "values": {"band_gap_eV": 0.0, "band_gap_with_spin_orbit_eV": null}, "ground_state": {"method": "r²SCAN", "program": "dft", "energy_above_hull_meV_per_atom": 117, "band_gap_eV": 0.0, "band_gap_with_spin_orbit_eV": 0.0, "magnetic_order": "none"}, "notes_on_the_results": {"notes": ["HSE06 with spin–orbit coupling wasn't run, since so plain a metal would have no gap with it either."]}, "run_times": {"this_property": ["HSE06 single point with band energies (4 atoms, 5×5×5 k-mesh, bands at 7 k-points): 7 s on 16 vCPUs (AMD EPYC)."]}}